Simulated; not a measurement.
{"formula": "Cs2MnF4", "space_group": "I4/mmm", "property": "phonon spectrum", "method": {"name": "harmonic phonons by finite displacements in r²SCAN+U", "program": "The DFT code for the forces and phonopy 4.13 for the interpolation, with our own scripts for the force constants and sums", "known_error": "In our tests of r²SCAN on magnetic insulators, mostly with a U, the highest optical frequency at Γ, without any longitudinal shift, was typically 1% from the measured one and at worst 35% (17 crystals), and the entropy, which lacks the spins' part, up to 22% too low (4)."}, "notes": ["The force constants are from frozen waves at 8 distinct wavevectors, on a superlattice that is at least 12 Å across.", "Its magnetic state has less symmetry than its space group, as has any distortion that comes with it, which can split modes, and where it makes two kinds of one named point, the softer is listed.", "The LO–TO splitting is from Born charges and ε∞ found by perturbation theory with PBEsol+U, on the crystal as relaxed in PBEsol+U, with a U of 3.9 eV on Mn, so the longitudinal modes and the highest frequency are less sure than the rest.", "The optical frequencies at Γ are without the shift of the longitudinal modes.", "The sums over the modes are given whether or not the crystal survives to each temperature, and leave out anharmonicity, thermal expansion and the spins' part.", "An instability between the calculated wavevectors could be missed, as could a weak one to a uniform strain.", "The Debye temperature is that of a Debye spectrum with the same mean frequency, and can lie far from the usual one, which rests on the sound waves.", "The dispersion's lines are in the reciprocal axes of the conventional cell, and run from Γ up to the wave that doubles the primitive cell. A point with * is interpolated, which is least sure for the lowest branches, and can make a real mode imaginary. At ζ = 0 the longitudinal modes have their shift for that direction. The moments make some equivalent directions unlike. Each line is only one of those, and its indices don't say which.", "Wavevectors q are in the reciprocal axes of the conventional cell.", "The remaining notes are on the crystal's structure and ground state.", "In our tests on five chlorides and bromides, the gap in r²SCAN with a U was up to 1.5 eV too narrow. We have tested no fluoride, whose gap may be several eV too narrow.", "r²SCAN+U can choose the wrong magnetic order, or give one to a crystal that really has none."], "values": {"has_imaginary_modes": false, "highest_frequency_cm-1": 427, "optical_frequencies_at_gamma_cm-1": [60, 60, 90, 104, 104, 110, 149, 149, 155, 155, 171, 185, 185, 245, 316, 320, 320, 336], "highest_longitudinal_frequency_at_gamma_cm-1": 406, "frequencies_at_zone_boundary_cm-1": {"q = (0, 0, 1)": [23, 23, 53, 53, 59, 83, 104, 104, 119, 151, 151, 154, 154, 171, 184, 184, 252, 320, 320, 336, 397], "q = (1/2, 0, 1/2)": [59, 60, 63, 63, 69, 89, 105, 122, 129, 162, 164, 173, 174, 176, 202, 230, 253, 276, 317, 341, 391], "q = (1/2, 1/2, 0)": [63, 66, 68, 73, 73, 78, 119, 121, 123, 144, 151, 154, 205, 206, 223, 233, 233, 247, 250, 336, 427]}, "dispersion_cm-1": {"(ζ, 0, 0)": {"ζ = 0": [0, 0, 0, 60, 60, 90, 104, 110, 113, 149, 154, 155, 155, 171, 185, 245, 254, 316, 320, 336, 370], "ζ = 1/4*": [33, 40, 61, 63, 64, 79, 104, 115, 142, 150, 156, 160, 160, 182, 190, 240, 248, 294, 319, 335, 387], "ζ = 1/2*": [59, 61, 61, 66, 68, 89, 105, 122, 129, 162, 164, 172, 174, 175, 202, 238, 240, 283, 317, 339, 391], "ζ = 3/4*": [46, 47, 54, 56, 77, 83, 105, 112, 139, 145, 157, 159, 160, 182, 191, 231, 245, 265, 319, 364, 389], "ζ = 1": [23, 23, 53, 53, 59, 83, 104, 104, 119, 151, 151, 154, 154, 171, 184, 184, 252, 320, 320, 336, 397]}, "(ζ, ζ, 0)": {"ζ = 0": [0, 0, 0, 60, 60, 90, 104, 110, 113, 149, 154, 155, 155, 171, 185, 245, 254, 316, 320, 336, 370], "ζ = 1/8*": [22, 27, 50, 61, 63, 82, 113, 113, 128, 145, 148, 159, 161, 182, 188, 241, 250, 301, 312, 336, 387], "ζ = 1/4*": [47, 47, 63, 70, 71, 78, 117, 130, 133, 144, 152, 159, 178, 194, 202, 232, 241, 280, 290, 336, 410], "ζ = 3/8*": [59, 63, 67, 69, 75, 81, 119, 126, 128, 146, 149, 158, 203, 206, 216, 222, 232, 262, 264, 336, 423], "ζ = 1/2": [63, 66, 68, 73, 73, 78, 119, 121, 123, 144, 151, 154, 205, 206, 223, 233, 233, 247, 250, 336, 427]}, "(0, 0, ζ)": {"ζ = 0": [0, 0, 0, 60, 60, 90, 104, 104, 139, 149, 149, 155, 155, 171, 185, 185, 255, 316, 320, 320, 406], "ζ = 1/4*": [8, 8, 20, 59, 59, 89, 104, 104, 137, 149, 149, 155, 155, 171, 185, 185, 254, 319, 320, 320, 405], "ζ = 1/2*": [15, 15, 38, 57, 57, 87, 104, 104, 130, 150, 150, 155, 155, 171, 185, 185, 253, 320, 320, 326, 402], "ζ = 3/4*": [21, 21, 53, 54, 54, 84, 104, 104, 122, 151, 151, 154, 154, 171, 184, 184, 252, 320, 320, 333, 398], "ζ = 1": [23, 23, 53, 53, 59, 83, 104, 104, 119, 151, 151, 154, 154, 171, 184, 184, 252, 320, 320, 336, 397]}}, "density_of_states": {"bin_width_cm-1": 25, "percent_of_modes": [0, 3, 19, 6, 9, 10, 12, 7, 6, 7, 5, 3, 3, 4, 1, 2, 2, 0]}, "mean_frequency_cm-1": 170, "mean_frequency_by_element_cm-1": {"Cs": 70, "Mn": 199, "F": 213}, "debye_temperature_of_the_mean_frequency_K": 326, "widest_gap_cm-1": 14, "branch_groups": [{"branches": 6, "range_cm-1": [0, 90], "kinetic_energy_percent": {"Cs": 92}}, {"branches": 15, "range_cm-1": [104, 427], "kinetic_energy_percent": {"F": 78, "Mn": 19}}], "zero_point_energy_meV_per_atom": 31.6, "vibrational_free_energy_meV_per_atom": {"50 K": 31, "100 K": 26, "200 K": 5, "298 K": -26, "600 K": -166, "1000 K": -410}, "vibrational_entropy_J_per_K_mol_atoms": {"50 K": 4.9, "100 K": 13.2, "200 K": 26.3, "298 K": 35.3, "600 K": 52.1, "1000 K": 64.7}, "isochoric_heat_capacity_J_per_K_mol_atoms": {"50 K": 8.3, "100 K": 15.8, "200 K": 21.5, "298 K": 23.2, "600 K": 24.5, "1000 K": 24.8}, "isochoric_specific_heat_at_298_K_J_per_g_K": 0.41, "mean_on_site_force_constant_N_per_m": {"Cs": 44, "Mn": 152, "F": 59}, "rms_displacement_along_one_axis_at_298_K_Å": {"Cs": 0.125, "Mn": 0.1, "F": 0.133}, "rms_displacement_along_one_axis_at_0_K_Å": {"Cs": 0.045, "Mn": 0.045, "F": 0.071}, "rms_displacement_by_axis_at_298_K_Å": {"Cs": {"c": 0.124, "perpendicular to c": 0.126}, "Mn": {"c": 0.107, "perpendicular to c": 0.096}, "F": {"c": 0.131, "perpendicular to c": 0.133}}}, "structure": {"cell": {"a": 4.341, "c": 14.683}, "sites": [["Cs", "4e", 0, 0, 0.3517], ["Mn", "2a", 0, 0, 0], ["F", "4c", 0, 0.5, 0], ["F", "4e", 0, 0, 0.1428]], "relaxed_in": "r²SCAN+U (U = 1.7 eV on Mn)", "starting_structure": "a calculated one from the Materials Project"}, "ground_state": {"method": "r²SCAN+U", "program": "dft", "energy_above_hull_meV_per_atom": 0, "magnetic_order": "antiferromagnetic"}, "notes_on_the_results": {"notes": ["The zone's boundary is listed only where a wave doubles the cell. The softest mode there has 64% of its kinetic energy on Cs, 21% on F and 15% on Mn, and moves the atoms mostly perpendicular to c.", "The forces are those of its calculated antiferromagnetic order at 0 K."]}, "run_times": {"this_property": ["r²SCAN+U single point (14 atoms, 48 k-points, spin-polarised): 44 s on 4 vCPUs (Intel Xeon).", "r²SCAN+U single point, 51 runs (spin-polarised): from 9 s (14 atoms, 48 k-points) to 60 s (28 atoms, 24 k-points) on 16 vCPUs, summing to 26 min.", "PBEsol+U single point, 2 runs (14 atoms, spin-polarised): 9 s (36 k-points) and 18 s (144 k-points) on 4 vCPUs (Intel Xeon).", "PBEsol+U relaxation (14 atoms, 36 k-points, spin-polarised, 5 steps): 19 s on 4 vCPUs (Intel Xeon).", "PBEsol+U single point with band energies, 2 runs (14 atoms, 144 k-points, spin-polarised): 11 s (bands at 64 k-points) and 17 s (bands at 33 k-points) on 16 vCPUs (Intel Xeon).", "PBEsol+U DFPT permittivity and Born charges with their ground state (14 atoms, 36 k-points, further k-points of its own for the field's response, spin-polarised): 25 s on 16 vCPUs (Intel Xeon).", "phonopy, phonon spectrum and thermal properties from given force constants (7 atoms): 2 s on 4 vCPUs (Intel Xeon).", "phonopy, phonon density of states from given force constants (7 atoms): 2 s on 4 vCPUs (Intel Xeon).", "phonopy, phonon dispersion from given force constants (7 atoms): 2 s on 4 vCPUs (Intel Xeon).", "Together these used 7.3 vCPU-hours."]}}